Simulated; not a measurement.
{"formula": "CuMnFeS4", "space_group": "P4_122", "property": "surface energy and work function", "of": {"face": "(1 0 0)", "terminations": ["2 S, with 2 Mn at 0.10 Å beneath it as cut", "Cu2MnFeS4, with 2 S at 1.66 Å and 2 Fe at 1.76 Å beneath it as cut"]}, "method": {"name": "r²SCAN on a slab", "program": "dft", "known_error": "In our r²SCAN tests on four faces of Fe and Ni, work functions were 0.25 to 1.0 eV too low, and Fe's mean surface energy matched measurement; other magnets' are untested."}, "notes": ["The slab was started in the crystal's magnetic order, and no other was tried at the face.", "The surface stress is rough: in our test on one face of a metal, it went from 0.8 to 1.9 N/m with the mesh and the thickness.", "The moments are sizes, for each element's outermost atoms, however deep those lie. Each is within a sphere whose radius is about 0.4 of its atom's shortest bond, so a change in that bond at the face changes the value by that alone.", "The cut breaks 8.7 Mn–S (2.37 Å), 2.9 Cu–S (2.25 Å) and 2.9 Fe–S (2.45 Å) bonds per nm², for the two new faces together.", "The slab's two sides differ, so its energy and stress are their means, and any pair of numbers is in the order of the terminations.", "The slab is bare and stoichiometric. A learned potential (PET-OMat) chose its cut and starting positions, from which r²SCAN relaxed it, with its middle held. A reconstruction may have been missed, and no other thickness was tried.", "The remaining notes are on the crystal's structure and ground state.", "r²SCAN can give a metal moments that are too large, or that the real one lacks, and can choose the wrong order."], "caution": "The crystal's structure or ground state is in some doubt; see the notes after the results.", "values": {"mean_surface_energy_J_per_m2": 0.7, "work_function_eV": [5.07, 5.65], "mean_tensile_surface_stress_averaged_over_directions_N_per_m": 0.3, "outer_atoms_move_out_from_slab_middle_A": [{"S": 0.06}, {"S": {"least": 0.15, "greatest": 0.28}, "Cu": -0.57, "Mn": -0.3, "Fe": -0.34}], "moment_within_spheres_of_topmost_atoms_μB": [{"Mn": 3.64, "Fe": 3.57}, {"Mn": 3.53, "Fe": 3.33}], "their_moment_within_spheres_in_the_crystal_μB": [{"Mn": 3.09, "Fe": 3.6}, {"Mn": 3.09, "Fe": 3.6}]}, "structure": {"cell": {"a": 6.967, "c": 9.844}, "sites": [["Cu", "4c", 0.2452, 0.2452, 0.375], ["Mn", "4a", 0, 0.2499, 0], ["Fe", "4b", 0.5, 0.2572, 0], ["S", "8d", 0.0147, 0.2461, 0.7613], ["S", "8d", 0.2445, 0.4854, 0.9978]], "relaxed_in": "r²SCAN", "starting_structure": "a calculated one from the Open Quantum Materials Database", "slab": {"atoms": 56, "thickness_A": 13.9, "surface_cell": {"a": 6.97, "b": 9.84, "gamma": 90.0}}}, "ground_state": {"method": "r²SCAN", "program": "dft", "energy_above_hull_meV_per_atom": 46, "magnetic_order": "antiferromagnetic", "kind_of_order_is_decided_in_this_method": false}, "notes_on_the_results": {"notes": ["Relaxing forms new S–S bonds of 2.12 Å.", "Another cut of this face gives 0.71 J/m², as the mean of its two sides.", "Another cut of this face gives 0.8 J/m².", "The remaining notes are on the crystal's structure and ground state.", "The magnetic order is undecided, since the lowest states are too close to rank with confidence.", "The ground state's bands, in r²SCAN, touch or overlap only slightly, and that functional can close a real gap."]}, "run_times": {"this_property": ["The learned potential PET-OMat, first guess at the structure, which DFT may not use (28 atoms): 9 s on 4 vCPUs (Intel Xeon).", "The learned potential PET-OMat, screening and relaxations of candidate slabs, 4 runs: from 51 s (at most 96 atoms, 1 face) to 7.0 min (at most 132 atoms, 5 faces) on 16 vCPUs, summing to 11 min.", "r²SCAN relaxation in a fixed cell, 6 runs (spin-polarised, cell with vacuum): from 3.5 min (56 atoms, 24 k-points, 8 steps) to 13 min (56 atoms, 36 k-points, 9 steps) on 16 vCPUs, summing to 49 min.", "r²SCAN single point, 9 runs (spin-polarised): from 94 s (28 atoms, 448 k-points) to 15 min (84 atoms, 36 k-points, cell with vacuum) on 16 vCPUs, summing to 64 min.", "Together these used 33 vCPU-hours.", "These runs were for 6 cuts of its faces together."]}}